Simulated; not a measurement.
{"formula": "ScZr3Ru4", "space_group": "Pmmm", "property": "plasma frequency and Fermi velocity", "method": {"name": "r²SCAN", "program": "The DFT code and BoltzTraP2 26.3.1", "known_error": "In our tests on 28 metals, its plasma frequencies missed the measured ones by 13% in the median and were mostly too high, most of all in the magnets Fe and FeSn, at 1.7 and 2.6 times the measured."}, "notes": ["BoltzTraP2 interpolated the bands from 249 irreducible k-points. The sums over the Fermi surface are at 300 K, without spin–orbit coupling. The plasma frequency is Drude's, unscreened. All electrons are taken to have one mean free path λ, which isn't calculated. Correlations that make electrons heavier are left out."], "structure": {"cell": {"a": 3.247, "b": 4.591, "c": 9.167}, "sites": [["Sc", "1a", 0, 0, 0], ["Zr", "1c", 0, 0, 0.5], ["Zr", "2r", 0, 0.5, 0.2448], ["Ru", "1f", 0.5, 0.5, 0], ["Ru", "1h", 0.5, 0.5, 0.5], ["Ru", "2s", 0.5, 0, 0.2529]], "relaxed_in": "r²SCAN", "starting_structure": "a calculated one from the Alexandria database"}, "values": {"plasma_frequency_eV": 5.02, "rms_fermi_velocity_1e5_m_per_s": 8.05, "resistivity_times_mean_free_path_1e-16_ohm_m2": 16.2, "lowest_plasma_frequency_eV": 4.57, "highest_plasma_frequency_eV": 5.3, "resistivity_times_mean_free_path_along_best_axis_1e-16_ohm_m2": 14.3, "resistivity_times_mean_free_path_along_worst_axis_1e-16_ohm_m2": 19.8}, "ground_state": {"method": "r²SCAN", "program": "dft", "energy_above_hull_meV_per_atom": 1, "magnetic_order": "none"}, "notes_on_the_results": {"notes": ["The plasma frequency is 5.30 eV along a, 5.15 along b and 4.57 along c, with a root mean square of 5.02. On their own k-mesh, these sums have 0.25 states per eV and atom at the Fermi level.", "The resistivity times λ is 14.3 × 10⁻¹⁶ Ω m² along a, 15.4 along b and 19.8 along c, with a harmonic mean of 16.2."]}, "run_times": {"this_property": ["r²SCAN single point with band energies (8 atoms, 324 k-points, bands at 108 k-points): 19 s on 4 vCPUs (AMD EPYC).", "r²SCAN single point with band energies, 2 runs (8 atoms, 324 k-points): 8 s (bands at 249 k-points) and 11 s (bands at 320 k-points) on 16 vCPUs (AMD EPYC).", "BoltzTraP2, band interpolation and Boltzmann transport, 2 runs (8 atoms, 8 bands): 8 s (108 irreducible k-points) and 10 s (249 irreducible k-points) on 4 vCPUs (AMD EPYC).", "Together these used 7.5 vCPU-minutes."]}}